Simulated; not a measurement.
{"formula": "Nd3TaO7", "space_group": "C222_1", "property": "piezoelectric response", "method": {"name": "r²SCAN, from the Berry phases and stresses of strained cells, the Born charges and the vibrations at Γ, at 0 K", "program": "our DFT code", "known_error": "In our tests of r²SCAN on three crystals like wurtzite, d₃₃ was 2 to 20% from the measured one, and a soft crystal's coefficients, or those whose electrons' and atoms' parts largely cancel, can be much further off; none of those tests used our PAW files with 4f in the core."}, "notes": ["The coefficients are the independent ones of one domain, in Voigt's notation, with x along a and y in the plane of a and b. e is for a held strain, and d for a free crystal. Both change sign in the inverted crystal.", "The values leave out spin–orbit coupling.", "The remaining notes are on the crystal's structure and ground state.", "Nd is calculated as trivalent, with its 4f electrons held in the core, so their moment and levels are left out. Its PAW file is pslibrary's, regenerated with an added f projector that was set by agreement with VASP.", "The gap in r²SCAN is usually too narrow, but the 4f levels that are left out, above all Pr's and Tb's, can really lie inside a wide gap, and make the real one narrower still.", "With spin–orbit coupling a gap in r²SCAN is usually too narrow, so it needn't be nearer the real one than the gap without.", "The ground state's values with spin–orbit coupling are our DFT code's without it, plus the changes that VASP finds in r²SCAN, since our DFT code can't add it with our PAW files that hold 4f electrons in the core."], "caution": "The crystal's structure or ground state is in some doubt; see the notes after the results.", "structure": {"cell": {"a": 7.766, "b": 10.863, "c": 7.665}, "sites": [["Nd", "4a", -0.0335, 0, 0], ["Nd", "8c", 0.2326, 0.2689, 0.2588], ["Ta", "4a", 0.4985, 0, 0], ["O", "4b", 0, 0.1368, 0.25], ["O", "4b", 0, 0.442, 0.25], ["O", "4b", 0, 0.8704, 0.25], ["O", "8c", 0.1735, 0.3744, 0.5396], ["O", "8c", 0.1988, 0.3796, 0.9778]], "relaxed_in": "r²SCAN", "starting_structure": "a measured one from the Crystallography Open Database"}, "values": {"largest_longitudinal_e_C_per_m2": 0.15, "largest_longitudinal_d_pC_per_N": 0.9, "largest_shear_d_pC_per_N": 3.3, "size_of_hydrostatic_d_pC_per_N": 0.0, "largest_longitudinal_g_mV_m_per_N": 4.1, "largest_thickness_coupling_k2_percent": 0.0, "largest_shear_thickness_coupling_k2_percent": 0.2, "largest_clamped_film_e31f_C_per_m2": 0.24, "largest_harvesting_figure_GPa": 0.26, "e_C_per_m2": {"e14": -0.18, "e25": 0.04, "e36": -0.24}, "d_pC_per_N": {"d14": -1.8, "d25": 0.5, "d36": -3.3}, "elastic_constants_GPa": {"C11": 162, "C12": 82.5, "C13": 99.1, "C22": 262, "C23": 116, "C33": 299, "C44": 103, "C55": 80.3, "C66": 72.8}}, "ground_state": {"method": "r²SCAN", "program": "our DFT code", "energy_above_hull_meV_per_atom": 0, "magnetic_order_without_4f_moments": "none"}, "notes_on_the_results": {"notes": ["The longitudinal e is largest in size along (x, y, z) = (0.58, 0.58, 0.58), at −0.15 C/m². Of that, +0.05 comes from the electrons with the atoms held, and −0.20 from the atoms' shifts, to which the vibration at 281 cm⁻¹ (95% O, by kinetic energy) gives −0.11.", "A plate's most nearly longitudinal thickness vibration has a coupling k² of under 0.1%, however the plate is cut. A shear thickness vibration's k² is up to 0.2%, with the normal along (x, y, z) = (0.74, 0.00, 0.67). Its motion is along (x, y, z) = (0.00, 1.00, 0.00), with an e of 0.21 C/m² in size and a stiffness at zero field of 86.3 GPa. The static permittivity along that normal is 24.7.", "In a film that its substrate holds in the plane, the transverse coefficient e₃₁,f, which is the charge on its faces for a stretch in the plane, is up to 0.24 C/m² in size, with the film's normal along c. With that normal, e₃₁,f is −0.24 C/m² for a stretch along (x, y, z) = (0.71, 0.71, 0.00), against +0.24 for one across that. Of the −0.24, +0.02 comes from the electrons with the atoms held, and −0.26 from the atoms' shifts, to which the vibration at 281 cm⁻¹ (95% O, by kinetic energy) gives −0.28. The harvesting figure e₃₁,f²/ε is up to 0.26 GPa, with the normal along c, where the film's relative permittivity is 25.8.", "In size, the largest longitudinal d is 0.9 pC/N, along (x, y, z) = (0.58, 0.58, 0.58). The largest voltage coefficient g of a plate with electrodes on its faces, which is d over the free crystal's permittivity, both along its normal, is 4.1 mV m/N, along (x, y, z) = (0.58, 0.58, 0.57). The largest shear coefficient of any cut is 3.3 pC/N in size, with the field along c, and the shear in the plane normal to the field. The crystal isn't polar, so an equal pressure on all sides gives no polarisation.", "The remaining notes are on the crystal's structure and ground state.", "The ground state's band edges weren't searched for again with spin–orbit coupling, so its gap with that may be too wide."]}, "run_times": {"this_property": ["Our DFT code, r²SCAN DFPT Γ-point phonons, permittivity and Born charges with their ground state (22 atoms, 36 k-points, 144-point k-mesh for the field's response in a reduced basis): 1.9 min on one H100 GPU.", "Our DFT code, r²SCAN single point with Berry-phase polarisation, 7 runs (22 atoms, 4×4×4 k-mesh): 68 s to 2.3 min each on 4 vCPUs (Intel Xeon), summing to 12 min.", "Together these used 49 vCPU-minutes and 1.9 min of an H100."]}}